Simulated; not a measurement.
{"formula": "KZr2(AsO4)3", "space_group": "R-3c", "property": "refractive index and optical absorption", "method": {"name": "r²SCAN by independent particles, moved to HSE06's gap, without excitons, local fields, phonons or spin–orbit coupling", "program": "dft", "known_error": "In our tests on 54 crystals with direct gaps over 1.2 eV, it missed the refractive index measured below the gap by 3% on average, while Abbe numbers were about a quarter too high, and absorption near the edge was often only half the measured."}, "notes": ["The onsets share the error of HSE06's gap. In our tests on 19 crystals other than halides to which it gave over 6 eV, HSE06 missed the measured gap, mostly an edge of absorption, by 0.65 eV on average, and was usually too narrow.", "The remaining notes are on the crystal's structure and ground state.", "The gap in r²SCAN is typically 20 to 30% too narrow, by our tests."], "values": {"refractive_index_at_long_wavelengths": 1.69, "electronic_permittivity": 2.84, "refractive_index_at_589_nm": 1.71, "refractive_index_at_589_nm_by_polarisation": {"across c": 1.7, "along c": 1.72}, "birefringence_at_long_wavelengths": 0.018, "birefringence_at_589_nm": 0.019, "abbe_number": 45, "onset_of_direct_absorption_at_1_per_μm_eV": 6.55, "onset_above_band_gap_eV": 0.27, "onset_of_direct_absorption_at_10_per_μm_eV": 6.8, "direct_absorption_at_589_nm_per_μm": 0, "efficiency_of_an_ideal_solar_cell_0.5_μm_thick_by_direct_absorption_percent": 0.0}, "structure": {"cell": {"a": 9.134, "c": 24.494}, "sites": [["K", "6b", 0, 0, 0], ["Zr", "12c", 0, 0, 0.1471], ["As", "18e", 0.2849, 0, 0.25], ["O", "36f", 0.0279, 0.191, 0.9063], ["O", "36f", 0.0411, 0.2038, 0.1946]], "relaxed_in": "r²SCAN", "starting_structure": "a calculated one from the Materials Project"}, "ground_state": {"method": "r²SCAN", "program": "dft", "energy_above_hull_meV_per_atom": 0, "magnetic_order": "none"}, "notes_on_the_results": {"notes": ["Every transition is moved up by 1.25 eV, which makes the least direct gap 6.29 eV, as in HSE06. That is also its band gap, to within 0.02 eV.", "The transition across r²SCAN's least direct gap, at Γ, is forbidden or nearly so: its Kane energy 2|p|²/m is under 0.01 eV. The first transition at that point whose mean Kane energy is 1 eV or more lies 0.61 eV higher.", "The polarisations' onsets lie close together: their spread, from where one reaches 1 per μm to where all do, is 0.04 eV.", "Up to 13 eV, the mean ε₂, smoothed by 0.1 eV, has peaks of 5.3 at 7.9 eV and 3.3 at 11.3 eV."]}, "run_times": {"this_property": ["HSE06 single point with band energies (36 atoms, 2×2×2 k-mesh, bands at 1 k-point): 30 s on 16 vCPUs (AMD EPYC).", "r²SCAN single point with independent-particle optics, 2 runs (36 atoms, 3×3×3 k-mesh): 36 s (1 k-point for the optics, 93 empty bands) and 25 min (140 empty bands, k·p interpolation between the k-points) on 4 vCPUs (AMD EPYC).", "Together these used 1.8 vCPU-hours."]}}